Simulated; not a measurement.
{"formula": "Sn8Sb4Te3", "space_group": "C2/m", "property": "plasma frequency and Fermi velocity", "method": {"name": "r²SCAN+rVV10", "program": "The DFT code and BoltzTraP2 26.3.1", "known_error": "In our tests on 28 metals, its plasma frequencies missed the measured ones by 13% in the median and were mostly too high, most of all in the magnets Fe and FeSn, at 1.7 and 2.6 times the measured."}, "notes": ["BoltzTraP2 interpolated the bands from 6992 irreducible k-points. The sums over the Fermi surface are at 300 K, without spin–orbit coupling. The plasma frequency is Drude's, unscreened. All electrons are taken to have one mean free path λ, which isn't calculated. Correlations that make electrons heavier are left out."], "structure": {"cell": {"a": 12.321, "b": 12.291, "c": 8.714, "beta": 134.58}, "sites": [["Sn", "4g", 0, 0.2454, 0], ["Sn", "4h", 0, 0.2494, 0.5], ["Sn", "4i", 0.2449, 0, 0.4924], ["Sn", "4i", 0.2519, 0, 0.0115], ["Sb", "2a", 0, 0, 0], ["Sb", "2d", 0, 0.5, 0.5], ["Sb", "4e", 0.25, 0.25, 0], ["Te", "2b", 0, 0.5, 0], ["Te", "4f", 0.25, 0.25, 0.5]], "relaxed_in": "r²SCAN+rVV10", "starting_structure": "a calculated one from the Alexandria database"}, "values": {"plasma_frequency_eV": 3.69, "rms_fermi_velocity_1e5_m_per_s": 6.24, "resistivity_times_mean_free_path_1e-16_ohm_m2": 24.7, "lowest_plasma_frequency_eV": 3.27, "highest_plasma_frequency_eV": 4.15, "resistivity_times_mean_free_path_along_best_axis_1e-16_ohm_m2": 20.4, "resistivity_times_mean_free_path_along_worst_axis_1e-16_ohm_m2": 29.3}, "ground_state": {"method": "r²SCAN+rVV10", "program": "dft", "energy_above_hull_meV_per_atom": 95, "magnetic_order": "none"}, "notes_on_the_results": {"notes": ["The plasma frequency is 4.15 eV at 9° from a, 3.59 at 9° from the normal to the ab plane and 3.27 along b, with a root mean square of 3.69. On their own k-mesh, these sums have 0.42 states per eV and atom at the Fermi level.", "The resistivity times λ is 20.4 × 10⁻¹⁶ Ω m² at 9° from a, 26.2 at 9° from the normal to the ab plane and 29.3 along b, with a harmonic mean of 24.7."]}, "run_times": {"this_property": ["r²SCAN+rVV10 single point with band energies, 16 runs (15 atoms, 5×5×5 k-mesh): from 15 s (bands at 56 k-points) to 4.4 min (bands at 1,398 k-points) on 16 vCPUs, summing to 32 min.", "BoltzTraP2, band interpolation and Boltzmann transport, 5 runs (15 atoms, 5 bands): from 5 s (366 irreducible k-points) to 31 s (2,431 irreducible k-points) on 4 vCPUs (AMD EPYC), summing to 58 s.", "BoltzTraP2, band interpolation and Boltzmann transport (15 atoms, 5 bands, 6,992 irreducible k-points): 2.1 min on 32 vCPUs (AMD EPYC).", "Together these used 9.8 vCPU-hours."]}}